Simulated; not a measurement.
{"formula": "Zn3In2O6", "space_group": "P2_1/m", "property": "electric field gradients and quadrupole couplings", "method": {"name": "r²SCAN", "program": "dft", "known_error": "In our tests on 74 crystals, 83 quadrupole couplings of various elements lay typically 10% from the measured ones, and within 25% four times in five, though small ones can be far off."}, "notes": ["The gradients are for atoms at rest. Vzz is the tensor's principal value of largest size. A coupling is the size of eQVzz/h, for the isotope's tabulated quadrupole moment Q (Stone, IAEA, INDC(NDS)-0833, 2021). A site's number counts its element's sites in the structure's order.", "Spin–orbit coupling is left out, which can move the gradients at and beside In. In our tests it moved some heavy elements' by next to nothing, and Bi's in Bi₂Se₃ by over half.", "The remaining notes are on the crystal's structure and ground state.", "The gap of an oxide of Zn, Cd, In or tetravalent Sn in r²SCAN is often half the real one."], "values": {"sites": {"Zn1": {"Vzz_1e21_V_per_m2": 1.44, "asymmetry": 0.28, "isotope": "67Zn", "quadrupole_coupling_size_MHz": 4.26, "highest_NQR_line_MHz": 1.26}, "Zn2": {"Vzz_1e21_V_per_m2": 4.97, "asymmetry": 0.47, "isotope": "67Zn", "quadrupole_coupling_size_MHz": 14.7, "highest_NQR_line_MHz": 4.23}, "Zn3": {"Vzz_1e21_V_per_m2": 4.7, "asymmetry": 0.22, "isotope": "67Zn", "quadrupole_coupling_size_MHz": 13.9, "highest_NQR_line_MHz": 4.12}, "Zn4": {"Vzz_1e21_V_per_m2": 1.04, "asymmetry": 0.68, "isotope": "67Zn", "quadrupole_coupling_size_MHz": 3.06, "highest_NQR_line_MHz": 0.853}, "In1": {"Vzz_1e21_V_per_m2": 9.31, "asymmetry": 0.43, "Vzz_axis": "at 69° to its shortest bond (to O)", "isotope": "115In", "quadrupole_coupling_size_MHz": 174, "highest_NQR_line_MHz": 28.5}, "In2": {"Vzz_1e21_V_per_m2": 9.39, "asymmetry": 0.2, "Vzz_axis": "at 64° to its shortest bond (to O)", "isotope": "115In", "quadrupole_coupling_size_MHz": 175, "highest_NQR_line_MHz": 29.1}, "In3": {"Vzz_1e21_V_per_m2": 12.1, "asymmetry": 0.09, "Vzz_axis": "towards a neighbouring O", "isotope": "115In", "quadrupole_coupling_size_MHz": 225, "highest_NQR_line_MHz": 37.5}, "In4": {"Vzz_1e21_V_per_m2": 3.29, "asymmetry": 0.01, "Vzz_axis": "towards a neighbouring O", "isotope": "115In", "quadrupole_coupling_size_MHz": 61.5, "highest_NQR_line_MHz": 10.2}, "O1": {"Vzz_1e21_V_per_m2": -0.37, "asymmetry": 0.3, "isotope": "17O", "quadrupole_coupling_size_MHz": 0.232, "highest_NQR_line_MHz": 0.068}, "O2": {"Vzz_1e21_V_per_m2": -5.36, "asymmetry": 0.59, "isotope": "17O", "quadrupole_coupling_size_MHz": 3.32, "highest_NQR_line_MHz": 0.94}, "O3": {"Vzz_1e21_V_per_m2": -4.21, "asymmetry": 0.17, "isotope": "17O", "quadrupole_coupling_size_MHz": 2.6, "highest_NQR_line_MHz": 0.776}, "O4": {"Vzz_1e21_V_per_m2": -1.16, "asymmetry": 0.16, "isotope": "17O", "quadrupole_coupling_size_MHz": 0.717, "highest_NQR_line_MHz": 0.214}, "O5": {"Vzz_1e21_V_per_m2": -1.87, "asymmetry": 0.0, "isotope": "17O", "quadrupole_coupling_size_MHz": 1.16, "highest_NQR_line_MHz": 0.347}, "O6": {"Vzz_1e21_V_per_m2": 1.65, "asymmetry": 0.17, "isotope": "17O", "quadrupole_coupling_size_MHz": 1.02, "highest_NQR_line_MHz": 0.304}, "O7": {"Vzz_1e21_V_per_m2": -3.75, "asymmetry": 0.43, "isotope": "17O", "quadrupole_coupling_size_MHz": 2.32, "highest_NQR_line_MHz": 0.674}, "O8": {"Vzz_1e21_V_per_m2": -5.17, "asymmetry": 0.68, "isotope": "17O", "quadrupole_coupling_size_MHz": 3.2, "highest_NQR_line_MHz": 0.892}, "O9": {"Vzz_1e21_V_per_m2": -0.32, "asymmetry": 0.73, "isotope": "17O", "quadrupole_coupling_size_MHz": 0.199, "highest_NQR_line_MHz": 0.055}}}, "structure": {"cell": {"a": 5.84, "b": 6.751, "c": 14.114, "beta": 97.89}, "sites": [["Zn", "2e", 0.2312, 0.25, 0.2131], ["Zn", "2e", 0.3548, 0.25, 0.5907], ["Zn", "4f", 0.1343, 0.0009, 0.4097], ["Zn", "4f", 0.2599, 0.5036, 0.7862], ["In", "2a", 0, 0, 0], ["In", "2e", 0.4984, 0.25, 0.9985], ["In", "2e", 0.6306, 0.25, 0.4019], ["In", "2e", 0.7533, 0.25, 0.7665], ["O", "2e", 0.1879, 0.25, 0.0725], ["O", "2e", 0.3001, 0.25, 0.4283], ["O", "2e", 0.3918, 0.25, 0.7465], ["O", "2e", 0.5768, 0.25, 0.2491], ["O", "2e", 0.6956, 0.25, 0.5986], ["O", "2e", 0.8061, 0.25, 0.9201], ["O", "4f", 0.0763, 0.0139, 0.2552], ["O", "4f", 0.1881, 0.0031, 0.5725], ["O", "4f", 0.308, 0.5031, 0.9268]], "relaxed_in": "r²SCAN", "starting_structure": "a calculated one from the Alexandria database"}, "ground_state": {"method": "r²SCAN", "program": "dft", "energy_above_hull_meV_per_atom": 40, "magnetic_order": "none"}, "notes_on_the_results": {"notes": ["By Löwdin's projections, In1's p orbital along the axis of Vzz holds 0.38 electrons, and the two across it 0.39 each on average; In2's p orbital along the axis of Vzz holds 0.39 electrons, and the two across it 0.39 each on average; In3's p orbital along the axis of Vzz holds 0.43 electrons, and the two across it 0.44 each on average. These counts move charge from anions to cations, so they compare only between sites with like neighbours, and to about 0.03 electron. In our tests an imbalance of under 0.2 electron followed the gradient poorly."]}, "run_times": {"this_property": ["r²SCAN single point with electric field gradients (44 atoms, 72 k-points): 30 s on 16 vCPUs (AMD EPYC).", "r²SCAN single point (44 atoms, 72 k-points): 44 s on 16 vCPUs (AMD EPYC).", "Together these used 20 vCPU-minutes."]}}